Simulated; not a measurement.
{"formula": "Ba5Sb4", "space_group": "Cmce", "property": "Bader charges", "method": {"name": "r²SCAN+rVV10, with Bader's analysis of the density", "program": "our DFT code", "known_error": "In our tests on over 100 crystals, our DFT code's and VASP's mean charges of an element differed by 0.01 e in the median, and by about 0.3 e at most, in perchlorates, where our DFT code's match a calculation with all the electrons."}, "notes": ["Sites are numbered by element in the order of the structure's list, and are given only where an element's atoms differ by 0.05 e or more.", "A Bader charge is not an oxidation state: in a salt it's usually smaller, and in an alloy it also counts how the atoms share the space.", "Our own script averages the atoms' charges, and gives any maximum of the density on a bond between two like atoms of a non-metal or metalloid to those atoms.", "The values leave out spin–orbit coupling."], "caution": "The crystal's structure or ground state is in some doubt; see the notes after the results.", "values": {"mean_charges_e": {"Ba": 1.27, "Sb": -1.58}, "charges_of_unlike_sites_e": {"Sb1": -1.84, "Sb2": -1.32}, "mean_basin_volumes_Å3": {"Ba": 31.0, "Sb": 52.8}}, "structure": {"cell": {"a": 17.788, "b": 9.055, "c": 9.102}, "sites": [["Ba", "4a", 0, 0, 0], ["Ba", "16g", 0.1462, 0.1697, 0.3342], ["Sb", "8d", 0.1987, 0, 0], ["Sb", "8f", 0, 0.1129, 0.6127]], "relaxed_in": "r²SCAN+rVV10", "starting_structure": "a measured one from the Crystallography Open Database"}, "ground_state": {"method": "r²SCAN+rVV10", "program": "our DFT code", "energy_above_hull_meV_per_atom": 0, "magnetic_order": "none"}, "notes_on_the_results": {"notes": ["The remaining notes are on the crystal's structure and ground state.", "In r²SCAN+rVV10, a gap as narrow as this crystal's is often half the real one, or less."]}, "run_times": {"this_property": ["Our DFT code, r²SCAN+rVV10 single point with Bader charges (18 atoms, 72 k-points): 23 s on 16 vCPUs (AMD EPYC)."]}}